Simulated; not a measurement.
{"formula": "Sr2Au7Zn", "space_group": "P-4m2", "property": "orbital make-up of the electronic states", "method": {"name": "r²SCAN, with Löwdin's projections of the states", "program": "our DFT code", "known_error": "In our tests on 61 crystals, our DFT code and VASP agreed within 0.05 eV on a centre and 1 point on a share nine times in ten, but another choice of orbitals often changes a share by 10 to 60% of itself, and typically moves a centre by 0.1 eV, or by 0.3 for an early metal's d and 0.7 for a metal's p."}, "notes": ["Our DFT code projects the states on free atoms' orbitals, made orthogonal by Löwdin's method, and our own script averages over energy, so counts and shares are approximate.", "A shell's centre is the mean energy of the middle 80% of its filled states, over all its element's atoms, and its marks are the means around their 10% and 90% points. Its count includes its share of the bonds, so a formally empty shell has one too.", "In our tests against measurement (in arXiv:1505.05245 and arXiv:2007.11150), r²SCAN put the d states of Zn and Cd 1.6 to 3.2 eV too high.", "Energies are from the Fermi level, and states are counted down to −12 eV, or −17 for Zn 3d. A shell may have gaps between its marks, so its centre is a mean and needn't be a level. Weight in a distant band can pull a mark far out, and the centre too.", "Densities of states are of both spins, and are converged to about 5%, except beside narrow peaks and in dips. Those at the Fermi level are averaged over about 0.1 eV, so beside a steep edge they take in its tail.", "The empty d shell of Sr is projected on for the shares, and not for the counts.", "The d shell of Sr is wide enough to take in part of the neighbours' states, so its weight at the Fermi level can be too high.", "These states are calculated without spin–orbit coupling, which would split Au 5d."], "caution": "Some of these results are doubtful; see the notes after them.", "values": {"filled_shells": {"Au 5d": {"electrons_per_atom": 9.8, "centre_eV": -4.47, "lower_mark_eV": -6.0, "upper_mark_eV": -2.7}, "Zn 3d": {"electrons_per_atom": 10.0, "centre_eV": -7.47, "lower_mark_eV": -7.6, "upper_mark_eV": -6.8}}, "states_at_the_fermi_level_per_eV_per_atom": 0.48, "mean_states_per_eV_per_atom_in_ranges_from_the_fermi_level": {"−1.5 to 0 eV": 0.26, "−0.3 to 0 eV": 0.44, "0 to 0.3 eV": 0.42, "0 to 1.5 eV": 0.4}, "shares_at_the_fermi_level_percent": {"Sr 4d": 23, "Au 5d": 17, "the rest": 59}, "states_at_the_fermi_level_per_eV_per_atom_of_its_element": {"Sr 4d": 0.55, "Au 5d": 0.12, "Zn 3d": 0.008}}, "structure": {"cell": {"a": 4.192, "c": 12.652}, "sites": [["Sr", "2g", 0, 0.5, 0.247], ["Au", "1a", 0, 0, 0], ["Au", "1b", 0.5, 0.5, 0], ["Au", "1c", 0.5, 0.5, 0.5], ["Au", "2g", 0, 0.5, 0.6392], ["Au", "2g", 0, 0.5, 0.8513], ["Zn", "1d", 0, 0, 0.5]], "relaxed_in": "r²SCAN", "starting_structure": "a calculated one from the Alexandria database"}, "ground_state": {"method": "r²SCAN", "program": "our DFT code", "energy_above_hull_meV_per_atom": 77, "magnetic_order": "none"}, "notes_on_the_results": {"notes": ["Within 1.5 eV of the Fermi level the density of states, per eV and atom and averaged over about 0.1 eV, is highest (0.49) at −0.05 eV. Within 1.5 eV of the Fermi level it is lowest (0.12) at −0.55 eV.", "The rest of the states lies in shells that aren't named, such as most elements' outer s, or in no orbital, as between the atoms. At the Fermi level it is so large that the named shells are a poor description. Most metals' empty p shells aren't projected on, so their neighbours' counts and shares take in part of that weight."]}, "run_times": {"this_property": ["Our DFT code, r²SCAN single point with density of states, 2 runs (10 atoms, 243 k-points, 1,536-point k-mesh for the density of states): 55 s each on 16 vCPUs (Intel Xeon).", "Of these, the runs added for the analysis of the shells (methods run: r²SCAN) used 15 vCPU-minutes.", "Of these, the runs added for the analysis of the Fermi level (methods run: r²SCAN) used 15 vCPU-minutes.", "A calculation may also rest on runs that weren't added for it."]}}